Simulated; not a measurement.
{"formula": "SrPdAl3", "space_group": "I4mm", "property": "Bader charges", "method": {"name": "r²SCAN, with Bader's analysis of the density", "program": "our DFT code", "known_error": "In our tests on over 100 crystals, our DFT code's and VASP's mean charges of an element differed by 0.01 e in the median, and by about 0.3 e at most, in perchlorates, where our DFT code's match a calculation with all the electrons."}, "notes": ["Sites are numbered by element in the order of the structure's list, and are given only where an element's atoms differ by 0.05 e or more.", "A Bader charge is not an oxidation state: in a salt it's usually smaller, and in an alloy it also counts how the atoms share the space.", "Our own script averages the atoms' charges, and gives any maximum of the density on a bond between two like atoms of a non-metal or metalloid to those atoms.", "Electrons between the atoms, as in an electride, count as an atom's unless the density has a maximum there."], "caution": "The crystal's structure or ground state is in some doubt; see the notes after the results.", "values": {"mean_charges_e": {"Sr": 1.34, "Pd": -2.59, "Al": 0.41}, "charges_of_unlike_sites_e": {"Al1": -0.33, "Al2": 0.78}, "mean_basin_volumes_Å3": {"Sr": 18.7, "Pd": 33.3, "Al": 17.5}}, "structure": {"cell": {"a": 4.346, "c": 11.057}, "sites": [["Sr", "2a", 0, 0, 0], ["Pd", "2a", 0, 0, 0.3731], ["Al", "2a", 0, 0, 0.6042], ["Al", "4b", 0, 0.5, 0.2538]], "relaxed_in": "r²SCAN", "starting_structure": "a calculated one from the Alexandria database"}, "ground_state": {"method": "r²SCAN", "program": "our DFT code", "energy_above_hull_meV_per_atom": 27, "magnetic_order": "none"}, "notes_on_the_results": {"notes": ["The remaining notes are on the crystal's structure and ground state.", "Another structure of this formula, one built by analogy with a form of SrPdGa₃, in space group Cmcm, lies 14 meV per atom below the crystal."]}, "run_times": {"this_property": ["Our DFT code, r²SCAN single point with Bader charges (5 atoms, 864 k-points): 13 s on 4 vCPUs (AMD EPYC)."]}}